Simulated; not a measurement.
{"formula": "Co4Cu", "space_group": "I4/m", "property": "Bader charges", "method": {"name": "r²SCAN, with Bader's analysis of the density", "program": "our DFT code", "known_error": "In our tests on over 100 crystals, our DFT code's and VASP's mean charges of an element differed by 0.01 e in the median, and by about 0.3 e at most, in perchlorates, where our DFT code's match a calculation with all the electrons."}, "notes": ["A Bader charge is not an oxidation state: in a salt it's usually smaller, and in an alloy it also counts how the atoms share the space.", "Our own script averages the atoms' charges, and gives any maximum of the density on a bond between two like atoms of a non-metal or metalloid to those atoms.", "Electrons between the atoms, as in an electride, count as an atom's unless the density has a maximum there.", "The remaining notes are on the crystal's structure and ground state.", "r²SCAN puts the magnetic metals Cr, Fe and Co too low in energy beside many of their compounds, so one that has been made can seem unstable, most of all where that element is among its competing phases.", "r²SCAN can give a metal moments that are too large, or that the real one lacks, and can choose the wrong order."], "structure": {"cell": {"a": 5.535, "c": 3.562}, "sites": [["Co", "8h", 0.1999, 0.4057, 0], ["Cu", "2a", 0, 0, 0]], "relaxed_in": "r²SCAN", "starting_structure": "a calculated one from the Alexandria database"}, "values": {"mean_charges_e": {"Co": 0.04, "Cu": -0.14}, "mean_basin_volumes_Å3": {"Co": 10.9, "Cu": 10.9}}, "ground_state": {"method": "r²SCAN", "program": "our DFT code", "energy_above_hull_meV_per_atom": 90, "magnetic_order": "ferromagnetic"}, "run_times": {"this_property": ["Our DFT code, r²SCAN single point with Bader charges (5 atoms, 2,048 k-points, spin-polarised): 2.6 min on 4 vCPUs (Intel Xeon)."]}}